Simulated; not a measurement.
{"formula": "C6H12Cl2MnN4O2", "space_group": "P2_1/c", "property": "relaxed structure and formation energy", "method": {"name": "r²SCAN+rVV10", "program": "dft", "known_error": "On molecular and organic crystals with hydrogen in our tests, none with a Hubbard U, it put 14 formation energies 0.1 eV per atom below their measured enthalpies, and made volumes 5% too small, on average. Its competing phases and elements may have used any of our builds. Put on one zero, their energies agreed within 0.13 meV per atom in nine of ten, but about one magnetic run in fifty ended in another state."}, "notes": ["The hull is built from a list of measured and predicted phases of these elements, in the same method. Most of those were relaxed by a learned potential and then loosely by DFT, which in a few left the potential's cell as it was.", "In our tests the cohesive energies of 22 transition metals missed by 0.4 eV per atom on average, and a compound carries its elements' errors in proportion.", "The formation energy leaves out zero-point energy, which matters with so much hydrogen, and in our tests those of compounds rich in N–H bonds lay 0.06 to 0.19 eV per atom below their measured enthalpies.", "The cohesive energy is relative to free atoms, and not to free molecules.", "An organic compound can lie far above the hull and still keep, since its bonds change only over high barriers.", "The groups are judged by their atoms' distances, and leave out bonds to metals.", "A label such as C1 counts that element's sites, in the structure's order.", "Our list of phases has no other structure of this formula, so none was compared.", "Without a U, the gap in r²SCAN+rVV10 of a compound with moments on an open d shell can be several times too narrow.", "r²SCAN+rVV10 can choose the wrong magnetic order, or give one to a crystal that really has none."], "values": {"formation_energy_eV_per_atom": -0.483, "energy_above_hull_meV_per_atom": 153, "cohesive_energy_eV_per_atom": 4.38, "band_gap_eV": 3.1, "gap_is_direct": true, "least_direct_gap_eV": 3.1, "density_g_per_cm3": 1.74, "volume_Å3_per_atom": 10.54, "magnetic_order": "antiferromagnetic", "kind_of_order_is_decided_in_this_method": true, "net_moment_μB_per_formula_unit": 0.0, "covalent_groups_of_non_metals_per_formula_unit": {"C3H4N2": 2, "H2O": 2}, "dimensions_of_bonding": 0, "is_polar": false, "nearest_neighbours_Å": {"O–H": 0.98, "N–H": 1.02, "C–H": 1.08, "C–N": 1.32, "H–Cl": 2.16, "Mn–N": 2.19}, "neighbours": {"Mn": "2 N at 2.19 Å, 2 O at 2.20 Å and 2 Cl at 2.56 Å [MnN₂O₂Cl₂ octahedron]", "C1 and C3": "1 H at 1.08 Å, 1 C at 1.37 Å and 1 N at 1.37 to 1.38 Å (C–C–N 106 to 109°)", "C2": "1 H at 1.08 Å and 2 N at 1.32 and 1.35 Å (N–C–N 111°)", "O": "2 H at 0.98 Å (106° apart) and 1 Mn at 2.20 Å", "N1": "2 C at 1.32 and 1.38 Å (106° apart) and 1 Mn at 2.19 Å", "N2": "1 H at 1.02 Å and 2 C at 1.35 and 1.37 Å (C–N–C 108°)", "H1 and H2": "1 O at 0.98 Å, facing 1 Cl at 2.16 Å (O–H···Cl 169 to 172°)", "H3, H4 and H6": "1 C at 1.08 Å", "H5": "1 N at 1.02 Å, facing 1 Cl at 2.30 Å (N–H···Cl 171°)", "Cl": "2 H at 2.16 Å (bonded to other atoms) and 1 Mn at 2.56 Å"}, "lowest_mixture_of_other_formulas": [{"formula": "NH4Cl", "space_group": "P-43m", "share_of_atoms": 0.444, "formation_energy_eV_per_atom": -0.706, "structure_is_from": "the Materials Project"}, {"formula": "C", "share_of_atoms": 0.191}, {"formula": "NH4CH2O2N", "space_group": "Ibam", "share_of_atoms": 0.136, "formation_energy_eV_per_atom": -0.731, "structure_is_from": "the Materials Project"}, {"formula": "C3H6N6", "space_group": "P2_1/c", "share_of_atoms": 0.093, "formation_energy_eV_per_atom": -0.23}, {"formula": "Mn3O4", "space_group": "I4_1/amd", "share_of_atoms": 0.086, "formation_energy_eV_per_atom": -2.125}, {"formula": "NH3", "space_group": "P2_13", "share_of_atoms": 0.049, "formation_energy_eV_per_atom": -0.365, "structure_is_from": "the Materials Project"}], "energy_above_that_mixture_meV_per_atom": 153}, "measured": ["Measured at 100 K: a = 7.936 Å, b = 9.086 Å, c = 8.248 Å and β = 95.73° (Hachuła et al., Acta Crystallographica C, 2009; COD 2017138). The relaxed volume is 3.8% smaller. In the measured cell, the relaxed fractional coordinates put every atom but H within 0.12 Å of its measured place, and every H within 0.25 Å. A measured place of H is often rough, above all where it was found with X-rays, which hardly see H and put it too near the atom that it is bonded to.", "Measured: volume 10.96 Å³/atom (100 K, diffraction)."], "structure": {"cell": {"a": 7.851, "b": 9.125, "c": 7.985, "beta": 95.56}, "sites": [["Mn", "2a", 0, 0, 0], ["C", "4e", 0.3393, 0.0195, 0.2531], ["C", "4e", 0.3634, 0.1531, 0.0334], ["C", "4e", 0.4944, 0.5651, 0.2375], ["O", "4e", 0.085, 0.0319, 0.7485], ["N", "4e", 0.2514, 0.075, 0.1093], ["N", "4e", 0.4819, 0.6502, 0.3776], ["H", "4e", 0.0287, 0.1076, 0.6759], ["H", "4e", 0.0843, 0.5564, 0.179], ["H", "4e", 0.2772, 0.5501, 0.8378], ["H", "4e", 0.3376, 0.2102, 0.9155], ["H", "4e", 0.372, 0.6949, 0.4137], ["H", "4e", 0.3855, 0.5441, 0.1482], ["Cl", "4e", 0.1173, 0.7383, 0.0129]], "relaxed_in": "r²SCAN+rVV10", "before_relaxation": {"source": "a measured one from the Crystallography Open Database", "space_group": "P2_1/c", "cell": {"a": 7.936, "b": 9.086, "c": 8.248, "beta": 95.73}, "sites": [["Mn", "2a", 0, 0, 0], ["C", "4e", 0.3415, 0.027, 0.2457], ["C", "4e", 0.3621, 0.1525, 0.0273], ["C", "4e", 0.4961, 0.5751, 0.247], ["O", "4e", 0.0781, 0.0293, 0.7527], ["N", "4e", 0.2524, 0.0763, 0.1031], ["N", "4e", 0.4853, 0.6553, 0.3859], ["H", "4e", 0.034, 0.094, 0.694], ["H", "4e", 0.083, 0.544, 0.197], ["H", "4e", 0.2959, 0.5315, 0.8262], ["H", "4e", 0.3367, 0.1993, 0.9248], ["H", "4e", 0.401, 0.6925, 0.4183], ["H", "4e", 0.4079, 0.5569, 0.1628], ["Cl", "4e", 0.1191, 0.7362, 0.0093]]}}, "notes_on_the_results": {"notes": ["DFT reaches this structure both by itself and after a learned potential has taken the relaxation's first steps. No distortion of lower symmetry was looked for, except any that an order of spins or orbitals brings, so the crystal may be unstable against one.", "The strongest bonds, judged by their lengths, form separate MnC₆O₂N₄H₁₂Cl₂ groups, and the shortest contact between those is H–Cl at 2.16 Å. Between atoms other than H it is O–Cl at 3.13 Å.", "The formation energy is relative to antiferromagnetic δ-Mn (lower in r²SCAN+rVV10 than its usual form), graphite, O₂ molecules, N₂ molecules, H₂ molecules and Cl₂ molecules.", "The relaxed crystal is itself among the listed phases, and the Materials Project or the COD lists a sample in its space group.", "The band gap is direct, at Γ. The valence bands are as high at the zone-boundary point k = (0, 0.5, 0), to within 0.01 eV. Here k is in the reciprocal axes of the conventional cell."]}, "run_times": {"relaxation_and_ground_state": ["The learned potential PET-OMat, first guess at the structure, which DFT may not use (54 atoms): 25 s on 4 vCPUs (AMD EPYC).", "r²SCAN+rVV10 single point, 11 runs (spin-polarised): from 6 s (54 atoms, 24 k-points, light settings) to 25 s (108 atoms, 12 k-points, light settings) on 16 vCPUs, summing to 2.4 min.", "r²SCAN+rVV10 relaxation, 5 runs (54 atoms, spin-polarised): from 14 s (3×3×3 k-mesh, 2 steps) to 38 s (12 k-points, 10 steps) on 16 vCPUs, summing to 2.2 min.", "r²SCAN+rVV10 single point with band energies, 2 runs (54 atoms, 72 k-points, spin-polarised): 40 s (bands at 26 k-points) and 1.8 min (bands at 81 k-points) on 16 vCPUs.", "Together these used 1.9 vCPU-hours."]}}